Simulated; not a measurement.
{"formula": "Ca2MgO3", "space_group": "P-3m1", "property": "point defect", "of": {"defect": "Cl on O's site", "site": ["O", "2d", "1/3", "2/3", 0.8536]}, "method": {"name": "r²SCAN supercell at one k-point, searched from several starting structures in PBEsol, relaxed in VASP, given its energies by single points in our DFT code, corrected for its size, and set against HSE06's band edges", "program": "VASP 6.6.1 for the supercells' structures, with our DFT code for their energies, our DFT code for the band edges and the permittivity, and pydefect 0.10.1 for the correction", "known_error": "Twenty donors' levels were 0.15 eV from measured ones on average, but the seven deeper than 0.1 eV were 0.4 off and the worst 1.4; formation energies were 0.5 eV off for Schottky and Frenkel pairs, nearly all in halides, and a like calculation of neutral oxygen vacancies was 0.8 eV off. All those tests but the oxygen vacancies' had VASP's energies for the supercells, and not our DFT code's. The cells weren't relaxed again in our DFT code, which would usually change the energies only slightly."}, "notes": ["Charges from +1 to −1 were calculated, in a supercell of 54 atoms whose images lie 9.8 Å apart. There, at one mean-value k-point, away from Γ, VASP relaxed eleven defect structures with PBEsol, and then, with r²SCAN, the best at each charge that the defect held. A relaxation stops, often at its first step in the second functional, once it is predicted to gain under 4 meV more in the first or 8 meV in the second, and that gain is counted. One that runs out of steps may have up to 50 meV left. The size correction (after Kumagai and Oba) uses a static permittivity of 13.2 to 13.9 by axis. Of two sites it is on the one that is lowest at a charge of +1, by 0.32 eV in PBEsol. Its other charges were started only there, and on another site its levels may differ.", "The remaining notes are on the crystal's structure and ground state.", "The gap in r²SCAN is typically 20 to 30% too narrow, by our tests."], "caution": "Some of these results are doubtful; see the notes after them.", "structure": {"cell": {"a": 3.257, "c": 7.999}, "sites": [["Ca", "2d", "1/3", "2/3", 0.323], ["Mg", "1a", 0, 0, 0], ["O", "1b", 0, 0, 0.5], ["O", "2d", "1/3", "2/3", 0.8536]], "relaxed_in": "r²SCAN", "starting_structure": "a calculated one from the Open Quantum Materials Database"}, "values": {"host_band_gap_eV": 5.73, "stable_charges": [1, 0], "further_charges_may_be_stable": true, "transition_levels": [{"charges": "+1/0", "above_valence_band_eV": 5.68, "below_conduction_band_eV": 0.05, "kind": "shallow donor"}], "formation_energy_with_fermi_level_at_valence_band_top_eV": {"+1": -2.23, "0": 3.45}, "formation_energy_with_fermi_level_in_mid_gap_eV": 0.63, "growth_for_these_energies": {"favours_the_defect": "most", "chemical_potentials_from_elements_at_0_K_eV": {"Cl": -3.9, "O": -5.95}, "in_equilibrium_with": ["the phases into which the crystal would decompose, in its place", "elemental Mg", "solid CaO from the Materials Project", "solid MgO from the Materials Project", "solid Ca₄OCl₆ from the Materials Project"]}}, "ground_state": {"method": "r²SCAN", "program": "our DFT code", "energy_above_hull_meV_per_atom": 80, "magnetic_order": "none"}, "notes_on_the_results": {"notes": ["Aligned by the mean electrostatic potential, HSE06's valence-band top lies 0.76 eV below r²SCAN's, and its conduction-band bottom 0.38 eV above r²SCAN's, whose gap is 4.59 eV with the supercell's settings. Unless it is said below, a deep level stays put while those edges move, so its depth changes by that edge's shift.", "The formation energies and levels are from single points in our DFT code with r²SCAN, at the same k-point, on the structures that VASP relaxed: the perfect cell's and the defect's at a charge of +1. The elements' energies are our DFT code's too, as the chemical potentials are. The structures, the spins, the orbitals that decide which states count and the band masses are VASP's. So are r²SCAN's own gap and band edges above.", "The level (+1/0) is shallow: no deeper state of its electron was found by a search that began in PBEsol, and a hydrogen-like model with a calculated band mass of 0.69 free-electron masses binds it by roughly 0.05 eV.", "At a charge of +1, it has 3 Mg at 2.43 Å, 3 Ca at 2.59 Å and 3 O at 2.95 Å, where O had 3 Mg at 2.22 Å, 3 Ca at 2.35 Å and 3 O at 3.00 Å.", "These energies put the crystal 80 meV per atom above its competing phases of other formulas, so it is taken as level with them, which narrows the chemical potentials' range or fixes them.", "At a charge of −1 the extra electrons spread widely from each of the search's usual starting structures that settled in PBEsol, whose conduction band lies too low. So four distorted starting structures were relaxed again at a k-point where that band lies 0.17 eV higher. None gave a settled structure with those electrons localised in the gap. A DX centre isn't ruled out.", "Cl₂ and O₂ are taken as no richer than at 1000 K and 1 bar, and all else is at 0 K. With the Fermi level less than 2.23 eV above the valence-band top its energy is below zero, so it would form until it had pushed the Fermi level back. No growth is in equilibrium with so unstable a crystal. Its own atoms' chemical potentials are on average 0.08 eV higher than those that are used, and one element's may be many times that, which would shift the formation energies, but not the levels.", "Only the nearest neighbours are listed, so longer bonds may be left out. HSE06 often makes so wide a gap too narrow, by a few tenths of an eV or, in the widest, by over 2 eV, so levels may lie further from one edge or both than is given, and one just inside the true gap may be missed. The edges' error also passes into the formation energies of charged states, and of those with a shallow or localised carrier."]}, "run_times": {"this_property": ["Our DFT code, r²SCAN single point, 3 runs: from 2 s (6 atoms, 144 k-points) to 12 s (54 atoms, 1 k-point) on 4 vCPUs (Intel Xeon), summing to 26 s.", "Our DFT code, HSE06 single point with band energies (6 atoms, 72 k-points, bands at 1 k-point): 7 s on 16 vCPUs (AMD EPYC).", "Our DFT code, r²SCAN single point with band energies (6 atoms, 243 k-points, bands at 4 k-points): 4 s on 4 vCPUs (Intel Xeon 6975P-C).", "Our DFT code, r²SCAN DFPT Γ-point phonons, permittivity and Born charges with their ground state (6 atoms, 144 k-points, further k-points of its own for the field's response): 19 s on 4 vCPUs (AMD EPYC).", "pydefect, finite-size charge corrections, 10 runs: 2 to 3 s each on 4 vCPUs (Intel Xeon), summing to 24 s.", "Its runs, timed or not, include those on the perfect crystal, and any on an element, but not those behind its hull of competing phases."]}}